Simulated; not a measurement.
{"formula": "Ca6PdPt5", "space_group": "Cmmm", "property": "orbital make-up of the electronic states", "method": {"name": "r²SCAN, with Löwdin's projections of the states", "program": "our DFT code", "known_error": "In our tests on 61 crystals, our DFT code and VASP agreed within 0.05 eV on a centre and 1 point on a share nine times in ten, but another choice of orbitals often changes a share by 10 to 60% of itself, and typically moves a centre by 0.1 eV, or by 0.3 for an early metal's d and 0.7 for a metal's p."}, "notes": ["Our DFT code projects the states on free atoms' orbitals, made orthogonal by Löwdin's method, and our own script averages over energy, so counts and shares are approximate.", "A shell's centre is the mean energy of the middle 80% of its filled states, over all its element's atoms, and its marks are the means around their 10% and 90% points. Its count includes its share of the bonds, so a formally empty shell has one too.", "Energies are from the Fermi level, and states are counted down to −12 eV. A shell may have gaps between its marks, so its centre is a mean and needn't be a level. Weight in a distant band can pull a mark far out, and the centre too.", "Densities of states are of both spins, and are converged to about 5%, except beside narrow peaks and in dips. Those at the Fermi level are averaged over about 0.1 eV, so beside a steep edge they take in its tail.", "The rest of the states lies in shells that aren't named, such as most elements' outer s, or in no orbital, as between the atoms. Most metals' empty p shells aren't projected on, so their neighbours' counts and shares take in part of that weight.", "The empty d shell of Ca is projected on for the shares, and not for the counts.", "The d shell of Ca is wide enough to take in part of the neighbours' states, so its weight at the Fermi level can be too high.", "These states are calculated without spin–orbit coupling, which would split Pt 5d."], "values": {"filled_shells": {"Pd 4d": {"electrons_per_atom": 9.7, "centre_eV": -2.42, "lower_mark_eV": -3.2, "upper_mark_eV": -1.6}, "Pt 5d": {"electrons_per_atom": 9.5, "centre_eV": -2.48, "lower_mark_eV": -3.3, "upper_mark_eV": -1.5}}, "states_at_the_fermi_level_per_eV_per_atom": 0.22, "mean_states_per_eV_per_atom_in_ranges_from_the_fermi_level": {"−1.5 to 0 eV": 0.46, "−0.3 to 0 eV": 0.29, "0 to 0.3 eV": 0.18, "0 to 1.5 eV": 0.34}, "shares_at_the_fermi_level_percent": {"Ca 3d": 30, "Pt 5d": 27, "Pd 4d": 5, "the rest": 38}, "states_at_the_fermi_level_per_eV_per_atom_of_its_element": {"Ca 3d": 0.13, "Pd 4d": 0.13, "Pt 5d": 0.14}}, "structure": {"cell": {"a": 4.902, "b": 14.711, "c": 6.959}, "sites": [["Ca", "4k", 0, 0, 0.2544], ["Ca", "8n", 0, 0.3316, 0.2518], ["Pd", "2b", 0.5, 0, 0], ["Pt", "2c", 0.5, 0, 0.5], ["Pt", "4i", 0, 0.1635, 0], ["Pt", "4j", 0, 0.1665, 0.5]], "relaxed_in": "r²SCAN", "starting_structure": "a calculated one from the Alexandria database"}, "ground_state": {"method": "r²SCAN", "program": "our DFT code", "energy_above_hull_meV_per_atom": 39, "magnetic_order": "none"}, "notes_on_the_results": {"notes": ["Within 1.5 eV of the Fermi level the density of states, per eV and atom and averaged over about 0.1 eV, is highest (0.66) at the lower end of that range. Within 1.5 eV of the Fermi level it is lowest (0.18) at +0.40 eV."]}, "run_times": {"this_property": ["Our DFT code, r²SCAN single point with density of states, 2 runs (12 atoms, 320 k-points, 1,960-point k-mesh for the density of states): 48 to 54 s each on 16 vCPUs (AMD EPYC).", "Of these, the runs added for the analysis of the shells (methods run: r²SCAN) used 14 vCPU-minutes.", "Of these, the runs added for the analysis of the Fermi level (methods run: r²SCAN) used 13 vCPU-minutes.", "A calculation may also rest on runs that weren't added for it."]}}